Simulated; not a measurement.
{"formula": "TmCd", "space_group": "Pm-3m", "property": "sound speeds, the Debye temperature, and rough estimates of the thermal conductivity", "method": {"name": "Christoffel's equation for sound, starting from the crystal as relaxed in optB88-vdW", "program": "VASP 6.6.1", "run_in": "optB88-vdW", "by_quantity": ["Debye temperature, longitudinal speed of sound, transverse speed of sound: optB88-vdW, from the elastic constants"], "in_general": "The elastic constants, from strained cells in the ground state's own method, give the speeds and the Debye temperature. Cahill's model gives the conductivity of a glass, and Slack's formula a rough one for the crystal, with no scattering calculated and the anharmonicity guessed from Poisson's ratio. In our test on 51 measured crystals, with r²SCAN's elastic constants, Slack's was typically off by a factor of 2.6, either way. The ground state's own program gives the stresses. Our own scripts fit the elastic constants to them, and apply the published formulas.", "caveats": ["Our PAW files hold the 4f electrons of Tm in the core, as those of a trivalent ion, so its 4f moments and levels are left out unless a method treats that shell by name."]}, "values": {"longitudinal_sound_speed_of_a_polycrystal_in_km/s": 3.29, "shear_sound_speed_of_a_polycrystal_in_km/s": 1.72, "Debye_mean_of_the_sound_speeds_in_km/s": 1.87, "highest_sound_speed_in_any_direction_in_km/s": 3.64, "lowest_sound_speed_in_any_direction_in_km/s": 1.19, "acoustic_impedance_of_a_polycrystal_in_MRayl": 31.1, "Debye_temperature_from_the_elastic_constants_in_K": 191, "least_lattice_thermal_conductivity_at_300_K_by_Cahill's_model_in_W/(m_K)": 0.43, "lattice_thermal_conductivity_at_300_K_by_Slack's_formula_in_W/(m_K)": null}, "structure": {"cell": {"a": 3.671}, "sites": [["Tm", "1a", 0, 0, 0], ["Cd", "1b", 0.5, 0.5, 0.5]], "relaxed_in": "optB88-vdW", "starting_structure": "a measured one from the Crystallography Open Database"}, "notes_on_the_results": {"notes": ["Sound, from the elastic constants by VASP's optB88-vdW: in a polycrystal 3.29 km/s lengthwise and 1.72 in shear, from a bulk modulus of 65.1 GPa, a shear modulus of 27.8 GPa and a density of 9.44 g/cm³. Its acoustic impedance is 31.1 MRayl.", "The three waves' speeds in km/s are 2.96, 2.19 and 2.19 along a. Over all directions they range from 1.19 to 3.64.", "Debye temperature: 191 K, from a mean speed of 1.87 km/s, which is over the single crystal's directions and weights the slowest waves most.", "Cahill's model gives 0.43 W/(m K) at 300 K for the conductivity that its lattice would have as a glass, which is roughly the least that it could have.", "In optB88-vdW it is a metal, whose electrons carry and scatter heat, so Slack's estimate is left out."]}, "run_times": {"this_calculation": ["The learned potential PET-OMat, finite-difference Hessian to precondition DFT's relaxation, 2 runs (2 atoms): 1 s each on 4 vCPUs (Intel Xeon).", "VASP, optB88-vdW relaxation in a fixed cell for the elastic constants, 2 runs (2 atoms, 22×22×22 k-mesh, 1 step): 2.8 min each on 16 vCPUs (Intel Xeon).", "Together these used 89 vCPU-minutes."]}}